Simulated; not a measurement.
{"formula": "Sc6ZnP2", "space_group": "P-62m", "property": "optical response and colour of a metal", "method": {"name": "r²SCAN", "program": "dft", "known_error": "In our tests on 21 metals, its reflectance near 633 nm missed the measured one by 4 percentage points in the median, but by 19 to 28 in copper, TiN and AuAl₂, and in an earlier test by 38 in VN."}, "notes": ["The spectrum is that of independent particles, without local fields or spin–orbit coupling. The free electrons' damping isn't calculated, but taken as 0.1 eV. The transitions between bands are smeared by 0.1 eV, and their lifetimes, which would smooth peaks and dips, are left out.", "A reflectance is a flat surface's at normal incidence, and the colour is that of its mirror reflection in daylight. They and ε are means over polarisations. The film is free-standing and has that mean ε, and the sunlight is AM1.5G. The sphere is far smaller than the wavelength, and a value for a range is a mean over photon energy. The dip is the lowest clear local minimum from 390 to 750 nm, and its place is only rough.", "These are the figures of the magnetic order that is given, and can change much with that order. The plasma energy and colour can be far off if the moments are false.", "The lowest plasmon is taken as the first energy at which ε₁ rises through zero with an ε₂ under 2, or under 5 if that zero is sharp. The strongest peak of energy loss can lie far higher. Over 8 eV ε₁ often grazes zero, so the plasmon can be many eV wide, and another zero could have counted. Its energy hasn't been tested against measurement.", "The remaining notes are on the crystal's structure and ground state.", "r²SCAN can give a metal moments that are too large, or that the real one lacks, and can choose the wrong order."], "values": {"unscreened_plasma_energy_of_free_electrons_eV": 1.99, "least_unscreened_plasma_energy_over_polarisations_eV": 1.64, "polarisation_of_plasmon_and_onset": "along c", "lowest_plasmon_eV": 15.59, "interband_onset_eV": null, "reflectance_percent": {"450 nm": 33, "550 nm": 43, "633 nm": 53, "650 nm": 54}, "permittivity_at_633_nm": {"ε1": -2.0, "ε2": 17}, "dip_in_reflectance": {"wavelength_nm": 440, "reflectance_percent": 32}, "interband_ε2": {"0.5 eV": 25, "0.75 eV": 17, "1 eV": 21, "1.25 eV": 22, "1.5 eV": 23, "2 eV": 15, "3 eV": 8.9, "5 eV": 8.4}, "plasmonic_quality_−ε1/ε2_at_633_nm": 0.12, "colour_CIELAB": {"L*": 73, "a*": 4, "b*": 13, "C*": 14}, "sunlight_absorbed_by_an_opaque_piece_percent": 52, "daylight_through_a_10_nm_film_percent": 37, "width_of_hyperbolic_range_eV": 0.0, "absorption_of_a_small_sphere_in_water_um2_per_um3": {"400 to 700 nm": 20, "700 to 1350 nm": 5.1}, "mean_interband_ε2_from_800_to_2500_nm": 21}, "structure": {"cell": {"a": 7.203, "c": 3.935}, "sites": [["Sc", "3f", 0.4161, 0, 0], ["Sc", "3g", 0.7431, 0, 0.5], ["Zn", "1a", 0, 0, 0], ["P", "2d", "1/3", "2/3", 0.5]], "relaxed_in": "r²SCAN", "starting_structure": "a calculated one from the Alexandria database"}, "ground_state": {"method": "r²SCAN", "program": "dft", "energy_above_hull_meV_per_atom": 70, "magnetic_order": "ferromagnetic"}, "notes_on_the_results": {"notes": ["The free electrons' plasma energy is 1.99 eV (1.6 across c and 2.5 along c). The plasmon is given for light polarised along c, where the crystal conducts best. That polarisation's ε₁ first rises through zero at 0.67 eV, but with an ε₂ of 25 that is too damped to count as a plasmon. The lowest zero that is sharp, or has little loss, is the plasmon at 15.59 eV.", "Up to 8 eV, the mean ε₂ of the transitions between bands has local peaks of 23 at 1.6 eV and 10 at 4.2 eV. For light polarised along c, the ε₂ of the transitions between bands is already over 1 at 0.3 eV, the lowest energy that is looked at, so no onset is given. A clear window, in which it stays under 1 just above the plasmon, is looked for only where the plasmon lies under 5 eV.", "At 633 nm, depending on the polarisation, it reflects 54% across c and 51% along c, a contrast of 4 points by the unrounded values.", "Between 0.5 and 5 eV, a small sphere of it in water absorbs with its most prominent peak at 2.64 eV, where its cross-section for each volume is 24 μm² per μm³ and ε is 0.63 + 8.5i for the polarisation that absorbs most. By 5 eV that cross-section has risen further, to 59. The sphere's plasmon needs ε₁ near −3.5 and a small ε₂.", "From 5.61 eV to 6.09 eV, ε₁ is negative for one polarisation and positive for another, and that is the widest of several such stretches. But to count as hyperbolic it has to be larger in size than ε₂ in both, and no such range is 0.05 eV wide. Within that stretch it comes nearest at 5.94 eV, where ε is 1.0 + 6.3i across c and −1.0 + 6.5i along c."]}, "run_times": {"this_property": ["r²SCAN single point with independent-particle optics (9 atoms, 637 k-points, 130 bands, k·p interpolation between the k-points, spin-polarised): 3.2 min on 4 vCPUs (Intel Xeon)."]}}